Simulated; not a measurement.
{"formula": "LaY4As5", "space_group": "C2/m", "property": "plasma frequency and Fermi velocity", "method": {"name": "r²SCAN+rVV10", "program": "The DFT code and BoltzTraP2 26.3.1", "known_error": "In our tests on 28 metals, its plasma frequencies missed the measured ones by 13% in the median and were mostly too high, most of all in the magnets Fe and FeSn, at 1.7 and 2.6 times the measured."}, "notes": ["BoltzTraP2 interpolated the bands from 637 irreducible k-points. The sums over the Fermi surface are at 300 K, without spin–orbit coupling. The plasma frequency is Drude's, unscreened. All electrons are taken to have one mean free path λ, which isn't calculated. Correlations that make electrons heavier are left out."], "values": {"plasma_frequency_eV": 1.51, "rms_fermi_velocity_1e5_m_per_s": 5.47, "resistivity_times_mean_free_path_1e-16_ohm_m2": 121}, "structure": {"cell": {"a": 13.79, "b": 4.158, "c": 10.191, "beta": 119.48}, "sites": [["La", "2a", 0, 0, 0], ["Y", "4i", 0.2006, 0, 0.7958], ["Y", "4i", 0.4016, 0, 0.5998], ["As", "2c", 0, 0, 0.5], ["As", "4i", 0.2029, 0, 0.3075], ["As", "4i", 0.395, 0, 0.1044]], "relaxed_in": "r²SCAN+rVV10", "starting_structure": "a calculated one from the Alexandria database"}, "ground_state": {"method": "r²SCAN+rVV10", "program": "dft", "energy_above_hull_meV_per_atom": 14, "magnetic_order": "none"}, "notes_on_the_results": {"notes": ["On their own k-mesh, these sums have 0.074 states per eV and atom at the Fermi level."]}, "run_times": {"this_property": ["r²SCAN+rVV10 single point with band energies, 5 runs (10 atoms, 200 k-points): from 14 s (bands at 88 k-points) to 30 s (bands at 320 k-points) on 16 vCPUs, summing to 1.7 min.", "BoltzTraP2, band interpolation and Boltzmann transport, 3 runs (10 atoms, 4 bands): from 4 s (239 irreducible k-points) to 7 s (637 irreducible k-points) on 4 vCPUs (AMD EPYC), summing to 16 s.", "Together these used 29 vCPU-minutes."]}}